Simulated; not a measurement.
{"formula": "BaSr3Ge2", "space_group": "Pmc2_1", "property": "Seebeck coefficient against doping and temperature", "of": {"carriers": "holes"}, "method": {"name": "Boltzmann equation at a constant relaxation time, on r²SCAN's bands with spin–orbit coupling", "program": "The DFT code and BoltzTraP2 26.3.1", "known_error": "In our tests on 18 doped crystals with gaps under 1 eV in r²SCAN, it missed 76 measured coefficients by 24 μV/K in the median, and nine in ten by under 100. Our checks add no k-points between the lines that a note describes, so a value can occasionally be off by several times what they show, above all where many bands cross near an edge, as in a supercell."}, "notes": ["The undoped values hang on the gap, and the coefficient above all on the assumption that electrons and holes have the same relaxation time. At 300 K they hold only for a perfect crystal, since a real one's defects can outnumber so few carriers.", "Each mass is that of one parabolic band with as many holes and the same conductivity or Seebeck coefficient. Those are of the holes alone, and count the undoped crystal's own among them.", "The values without an axis are for grains of all orientations side by side.", "While one sign of carrier conducts, the coefficient depends on how the relaxation time changes with energy, and not on its length. The second set of values has scattering in proportion to the density of states, which in doped crystals missed measurements by more, nearly always falling short, and sometimes had the wrong sign.", "The highest power factor is sought among the dopings of 10¹⁷ to 10²¹ per cm³ that give the coefficient the carriers' own sign, and leave the Fermi level within 0.5 eV of the gap.", "Doping only moves the Fermi level in the static crystal's bands, which is crude at 10²¹ per cm³. Phonon drag and polarons are left out, and whether the crystal can be so doped or so heated isn't calculated."], "caution": "Some of these results are doubtful; see the notes after them.", "structure": {"cell": {"a": 5.222, "b": 9.624, "c": 8.385}, "sites": [["Ba", "2a", 0, 0.076, 0], ["Sr", "2a", 0, 0.3323, 0.3714], ["Sr", "2b", 0.5, 0.1735, 0.6665], ["Sr", "2b", 0.5, 0.4254, 0.0426], ["Ge", "2a", 0, 0.3538, 0.7575], ["Ge", "2b", 0.5, 0.1523, 0.2777]], "relaxed_in": "r²SCAN", "starting_structure": "a calculated one from the Alexandria database"}, "values": {"net_doping_per_cm3": [1e+18, 1e+19, 1e+20, 1e+21], "seebeck_coefficient_microvolt_per_K": {"300 K": [419, 228, 78, 47], "600 K": [165, 327, 164, 80], "900 K": [-115, 94, 238, 116]}, "seebeck_coefficient_with_scattering_by_density_of_states_microvolt_per_K": {"300 K": [363, 172, 22, -60], "600 K": [-128, 233, 80, -51], "900 K": [-203, -131, 120, -13]}, "seebeck_coefficient_by_axis_microvolt_per_K": {"a": {"300 K": [416, 224, 72, 19], "600 K": [196, 315, 146, 46], "900 K": [-100, 100, 213, 84]}, "b": {"300 K": [432, 240, 82, null], "600 K": [null, 352, 211, null], "900 K": [-196, null, 307, 192]}, "c": {"300 K": [446, 256, 118, 66], "600 K": [123, 386, 228, 110], "900 K": [-106, 124, 294, 145]}}, "conductivity_over_relaxation_time_1e18_per_ohm_m_s": {"300 K": [0.081, 0.78, 5.6, 19], "600 K": [0.1, 0.5, 3.9, 16], "900 K": [0.58, 0.55, 2.4, 13]}, "conductivity_over_relaxation_time_by_axis_1e18_per_ohm_m_s": {"a": {"300 K": [0.21, 2.0, 13, 32], "600 K": [0.23, 1.2, 9.0, 27], "900 K": [1.2, 1.2, 5.0, 22]}, "b": {"300 K": [0.014, 0.14, 1.1, null], "600 K": [0.029, 0.1, 0.87, null], "900 K": [0.24, 0.19, 0.68, 5.3]}, "c": {"300 K": [0.023, 0.23, 2.2, 19], "600 K": [0.047, 0.21, 1.9, 14], "900 K": [0.33, 0.31, 1.4, 10]}}, "undoped_seebeck_coefficient_microvolt_per_K": {"300 K": -114, "600 K": -111, "900 K": -135}, "undoped_seebeck_coefficient_with_scattering_by_density_of_states_microvolt_per_K": {"300 K": -466, "600 K": -274, "900 K": -206}, "undoped_seebeck_coefficient_by_axis_microvolt_per_K": {"a": {"300 K": -22, "600 K": -71, "900 K": -121}, "b": {"300 K": -406, "600 K": -267, "900 K": -211}, "c": {"300 K": -360, "600 K": -164, "900 K": -129}}, "undoped_conductivity_over_relaxation_time_1e18_per_ohm_m_s": {"300 K": 0.0011, "600 K": 0.1, "900 K": 0.61}, "undoped_conductivity_over_relaxation_time_by_axis_1e18_per_ohm_m_s": {"a": {"300 K": 0.0025, "600 K": 0.22, "900 K": 1.2}, "b": {"300 K": 0.00035, "600 K": 0.037, "900 K": 0.25}, "c": {"300 K": 0.00051, "600 K": 0.052, "900 K": 0.34}}, "undoped_carriers_of_each_sign_per_cm3": {"300 K": 5400000000000000.0, "600 K": 6.8e+17, "900 K": 5.8e+18}, "fermi_level_below_the_valence_band_top_eV": {"300 K": [-0.06, 0.0, 0.1, 0.28], "600 K": [-0.19, -0.08, 0.06, 0.24], "900 K": [-0.25, -0.19, -0.03, 0.19]}, "conductivity_mass_in_electron_masses": {"300 K": [0.35, 0.36, 0.51, 1.5], "600 K": [0.56, 0.57, 0.72, 1.8], "900 K": [1.1, 1.1, 1.2, 2.2]}, "seebeck_mass_in_electron_masses": {"300 K": [0.56, 0.57, 0.59, 1.6], "600 K": [0.67, 0.68, 0.75, 1.4], "900 K": [0.96, 0.97, 1.0, 1.4]}, "highest_power_factor_over_relaxation_time_1e10_W_per_m_K2_s": {"300 K": 4.6, "600 K": 11, "900 K": 18}, "doping_at_that_power_factor_per_cm3": {"300 K": 3e+19, "600 K": 1e+20, "900 K": 5e+20}, "seebeck_coefficient_at_that_power_factor_microvolt_per_K": {"300 K": 156, "600 K": 151, "900 K": 149}, "gap_of_these_bands_eV": 0.37}, "ground_state": {"method": "r²SCAN", "program": "dft", "energy_above_hull_meV_per_atom": 4, "magnetic_order": "none"}, "notes_on_the_results": {"notes": ["The undoped crystal's own electrons and holes change the coefficient by 10 μV/K or more up to 10¹⁸ per cm³ at 600 K and up to 10¹⁹ at 900 K, and the second set's often at heavier doping and lower temperature too. Those values, of which some even have their sign reversed, hang on the gap, and on giving electrons and holes the same relaxation time. r²SCAN usually makes a gap too narrow. HSE06 gives these bands a gap of 0.54 eV.", "The bands have a gap of 0.37 eV, against a gap of 0.37 eV without spin–orbit coupling.", "Within 0.3 eV of their top, the valence bands have maxima at Γ (one valley), at Γ (one valley, 0.23 eV lower), at the zone-boundary point k = (0.5, 0, 0) (one valley, 0.27 eV lower) and at the zone-boundary point k = (0, 0.5, 0) (one valley, 0.30 eV lower). Here k is in the reciprocal axes of the conventional cell. Valleys with a barrier of under 15 meV between them count as one. Where two bands cross, the interpolation can make the crossing look like a valley.", "The sums count the calculated bands' states within 1.2 eV of the band edges, with BoltzTraP2's limit on the Fermi function's argument (fd._FD_XMAX) set to 60. For the second set, our script finds the mean squared velocity at each energy in bins of 0.005 meV, on up to eight randomly shifted k-meshes.", "BoltzTraP2 interpolated the bands from 288 k-points that symmetry leaves distinct, and misses further points near the edges by about 1 meV. The crystal's lattice planes lie up to 9.6 Å apart, so each k-point near a band edge was put on a line of 12 across the zone, at right angles to those planes. As a check, the sums were repeated with lines of half as many, and with a Fourier series that is smoother from one line to the next, each time with other random shifts. That changes the given tables of Seebeck coefficients and conductivities by 5% or less, with a coefficient's size taken as at least 86 μV/K and at most 500. Any that it changes by over 5%, or doesn't give, is null, as is an axis's coefficient wherever its conductivity is. So is any mass or power factor that rests on one, or itself changes by over 10%, or whose best doping isn't settled.", "The remaining notes are on the crystal's structure and ground state.", "In r²SCAN, a gap as narrow as this crystal's is often half the real one, or less."]}, "run_times": {"this_property": ["r²SCAN+SOC single point with band energies, 4 runs (12 atoms, 54 k-points): from 31 s (bands at 24 k-points) to 46 s (bands at 38 k-points) on 16 vCPUs (AMD EPYC), summing to 2.4 min.", "r²SCAN+SOC single point with band energies (12 atoms, 54 k-points, bands at 212 k-points): 10 min on 16 vCPUs (Intel Xeon).", "BoltzTraP2, band interpolation and Boltzmann transport, 3 runs (12 atoms, 30 bands): from 27 s (288 irreducible k-points) to 32 s (198 irreducible k-points) on 4 vCPUs (Intel Xeon), summing to 91 s.", "BoltzTraP2, band interpolation and search for valleys (12 atoms, 30 bands, 82 irreducible k-points): 4 s on 4 vCPUs (Intel Xeon).", "Together these used 3.5 vCPU-hours."]}}